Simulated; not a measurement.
{"formula": "Mg5Ni3O8", "space_group": "R-3m", "property": "phonon spectrum", "method": {"name": "harmonic phonons by finite displacements in r²SCAN+U", "program": "The DFT code for the forces and phonopy 4.13 for the interpolation, with our own scripts for the force constants and sums", "known_error": "In our tests of r²SCAN on magnetic insulators, mostly with a U, the highest optical frequency at Γ, without any longitudinal shift, was typically 1% from the measured one and at worst 35% (17 crystals), and the entropy, which lacks the spins' part, up to 22% too low (4)."}, "notes": ["The force constants are from frozen waves at 4 distinct wavevectors, on a superlattice that is at least 11 Å across.", "The LO–TO splitting is from Born charges and ε∞ found by perturbation theory with PBEsol+U, on the crystal as relaxed in PBEsol+U, with a U of 6.2 eV on Ni, so the longitudinal modes and the highest frequency are less sure than the rest.", "The optical frequencies at Γ are without the shift of the longitudinal modes.", "The sums over the modes are given whether or not the crystal survives to each temperature, and leave out anharmonicity, thermal expansion and the spins' part.", "An instability between the calculated wavevectors could be missed, as could a weak one to a uniform strain.", "The Debye temperature is that of a Debye spectrum with the same mean frequency, and can lie far from the usual one, which rests on the sound waves.", "The dispersion's lines are in the reciprocal axes of the conventional cell, and run from Γ up to the wave that doubles the primitive cell. A point with * is interpolated, which is least sure for the lowest branches, and can make a real mode imaginary. At ζ = 0 the longitudinal modes have their shift for that direction.", "Wavevectors q are in the reciprocal axes of the conventional cell.", "The remaining notes are on the crystal's structure and ground state.", "In our tests on oxides of divalent Mn or Ni, the gap in r²SCAN with a U was mostly too narrow, by up to 1.8 eV.", "r²SCAN+U can choose the wrong magnetic order, or give one to a crystal that really has none."], "values": {"has_imaginary_modes": false, "highest_frequency_cm-1": 671, "optical_frequencies_at_gamma_cm-1": [196, 205, 205, 212, 212, 232, 241, 241, 262, 262, 263, 278, 286, 286, 342, 362, 362, 362, 364, 364, 366, 370, 370, 373, 373, 391, 406, 406, 445, 445, 448, 450, 452, 454, 454, 486, 486, 494, 531, 531, 539, 561, 577, 579, 579], "highest_longitudinal_frequency_at_gamma_cm-1": 662, "frequencies_at_zone_boundary_cm-1": {"q = (0, 0, 3/2)": [144, 144, 181, 181, 195, 214, 214, 223, 223, 225, 273, 278, 278, 286, 308, 317, 317, 321, 338, 346, 346, 392, 392, 396, 396, 402, 406, 406, 420, 421, 421, 426, 440, 440, 442, 446, 447, 447, 451, 451, 532, 532, 535, 551, 560, 560, 612, 671], "q = (1/2, 0, 1/2)": [150, 152, 161, 161, 205, 223, 223, 223, 227, 243, 244, 245, 259, 319, 325, 325, 327, 334, 342, 347, 379, 380, 390, 392, 397, 398, 402, 406, 410, 412, 414, 418, 424, 436, 441, 444, 445, 446, 452, 452, 536, 538, 543, 549, 549, 556, 632, 652], "q = (0, 1/2, 1)": [163, 167, 174, 176, 211, 220, 221, 222, 248, 250, 251, 259, 304, 316, 321, 327, 328, 333, 333, 338, 354, 374, 375, 376, 377, 406, 408, 410, 417, 425, 426, 426, 445, 452, 452, 453, 459, 461, 480, 485, 492, 493, 553, 569, 571, 572, 573, 599]}, "dispersion_cm-1": {"(ζ, 0, 0)": {"ζ = 0": [0, 0, 0, 196, 205, 205, 212, 212, 232, 241, 242, 262, 262, 263, 278, 286, 286, 342, 362, 362, 362, 364, 364, 366, 370, 370, 373, 374, 391, 406, 444, 445, 448, 450, 452, 454, 454, 485, 486, 494, 531, 531, 539, 561, 577, 579, 579, 656], "ζ = 3/4*": [131, 142, 190, 196, 205, 207, 214, 218, 225, 246, 252, 269, 272, 279, 299, 303, 317, 335, 344, 368, 381, 387, 390, 393, 396, 397, 398, 403, 409, 412, 420, 424, 434, 440, 441, 444, 447, 450, 452, 494, 505, 531, 535, 548, 556, 593, 603, 645], "ζ = 3/2": [163, 167, 174, 176, 211, 220, 221, 222, 248, 250, 251, 259, 304, 316, 321, 327, 328, 333, 333, 338, 354, 374, 375, 376, 377, 406, 408, 410, 417, 425, 426, 426, 445, 452, 452, 453, 459, 461, 480, 485, 492, 493, 553, 569, 571, 572, 573, 599]}, "(ζ, ζ, 0)": {"ζ = 0": [0, 0, 0, 196, 205, 205, 212, 212, 232, 241, 242, 262, 262, 263, 278, 286, 286, 342, 362, 362, 362, 364, 364, 366, 370, 370, 373, 374, 391, 406, 444, 445, 448, 450, 452, 454, 454, 485, 486, 494, 531, 531, 539, 561, 577, 579, 579, 656], "ζ = 1/3*": [166, 176, 177, 188, 191, 194, 223, 225, 239, 250, 267, 268, 276, 287, 302, 322, 339, 347, 352, 357, 363, 379, 388, 393, 396, 403, 405, 406, 408, 415, 419, 419, 421, 425, 428, 451, 453, 463, 467, 490, 507, 524, 535, 546, 554, 587, 607, 622], "ζ = 1/2": [163, 167, 174, 176, 211, 220, 221, 222, 248, 250, 251, 259, 304, 316, 321, 327, 328, 333, 333, 338, 354, 374, 375, 376, 377, 406, 408, 410, 417, 425, 426, 426, 445, 452, 452, 453, 459, 461, 480, 485, 492, 493, 553, 569, 571, 572, 573, 599]}, "(0, 0, ζ)": {"ζ = 0": [0, 0, 0, 196, 205, 205, 212, 212, 232, 241, 241, 262, 262, 264, 278, 286, 286, 343, 362, 362, 362, 364, 364, 366, 370, 370, 373, 373, 406, 406, 439, 445, 445, 449, 452, 454, 454, 486, 486, 493, 531, 531, 539, 561, 577, 579, 579, 662], "ζ = 3/4*": [86, 86, 143, 195, 208, 208, 215, 215, 226, 226, 253, 275, 277, 277, 282, 286, 286, 332, 363, 363, 379, 379, 381, 383, 383, 386, 391, 391, 404, 404, 406, 443, 443, 443, 452, 460, 460, 467, 467, 467, 525, 525, 530, 563, 575, 575, 597, 666], "ζ = 3/2": [144, 144, 181, 181, 195, 214, 214, 223, 223, 225, 273, 278, 278, 286, 308, 317, 317, 321, 338, 346, 346, 392, 392, 396, 396, 402, 406, 406, 420, 421, 421, 426, 440, 440, 442, 446, 447, 447, 451, 451, 532, 532, 535, 551, 560, 560, 612, 671]}}, "density_of_states": {"bin_width_cm-1": 40, "percent_of_modes": [0, 0, 1, 2, 6, 10, 8, 6, 6, 15, 17, 11, 3, 6, 5, 3, 1]}, "mean_frequency_cm-1": 373, "mean_frequency_by_element_cm-1": {"Mg": 349, "Ni": 230, "O": 443}, "debye_temperature_of_the_mean_frequency_K": 716, "widest_gap_cm-1": 0, "zero_point_energy_meV_per_atom": 69.5, "vibrational_free_energy_meV_per_atom": {"50 K": 69, "100 K": 69, "200 K": 64, "298 K": 51, "600 K": -22, "1000 K": -174}, "vibrational_entropy_J_per_K_mol_atoms": {"50 K": 0.2, "100 K": 2.0, "200 K": 8.6, "298 K": 15.3, "600 K": 30.3, "1000 K": 42.4}, "isochoric_heat_capacity_J_per_K_mol_atoms": {"50 K": 0.8, "100 K": 5.1, "200 K": 14.3, "298 K": 18.9, "600 K": 23.2, "1000 K": 24.3}, "isochoric_specific_heat_at_298_K_J_per_g_K": 0.712, "mean_on_site_force_constant_N_per_m": {"Mg": 188, "Ni": 206, "O": 194}, "rms_displacement_along_one_axis_at_298_K_Å": {"Mg": 0.063, "Ni": 0.059, "O": 0.064}, "rms_displacement_along_one_axis_at_0_K_Å": {"Mg": 0.047, "Ni": 0.037, "O": 0.051}, "rms_displacement_by_axis_at_298_K_Å": {"Mg": {"c": 0.064, "perpendicular to c": 0.063}, "Ni": {"c": 0.058, "perpendicular to c": 0.059}, "O": {"c": 0.064, "perpendicular to c": 0.064}}}, "structure": {"cell": {"a": 5.943, "c": 14.478}, "sites": [["Mg", "3a", 0, 0, 0], ["Mg", "3b", 0, 0, 0.5], ["Mg", "9d", 0.5, 0, 0.5], ["Ni", "9e", 0.5, 0, 0], ["O", "6c", 0, 0, 0.2492], ["O", "18h", 0.1658, 0.8342, 0.0842]], "relaxed_in": "r²SCAN+U (U = 2.4 eV on Ni)", "starting_structure": "a calculated one from the Alexandria database"}, "ground_state": {"method": "r²SCAN+U", "program": "dft", "energy_above_hull_meV_per_atom": 8, "magnetic_order": "antiferromagnetic"}, "notes_on_the_results": {"notes": ["The zone's boundary is listed only where a wave doubles the cell. The softest mode there has 80% of its kinetic energy on Ni and 14% on O, and moves the atoms mostly perpendicular to c. Ni moves furthest.", "The spectrum has no gap wider than 6 cm⁻¹.", "The forces are those of its calculated antiferromagnetic order at 0 K."]}, "run_times": {"this_property": ["r²SCAN+U single point (32 atoms, 32 k-points, spin-polarised): 28 s on 4 vCPUs (AMD EPYC).", "r²SCAN+U single point, 53 runs (spin-polarised): from 25 s (32 atoms, 32 k-points) to 2.0 min (64 atoms, 16 k-points) on 16 vCPUs, summing to 41 min.", "PBEsol+U single point (32 atoms, 32 k-points, spin-polarised): 13 s on 4 vCPUs (AMD EPYC).", "PBEsol+U single point (32 atoms, 196 k-points, spin-polarised): 12 s on 16 vCPUs (AMD EPYC).", "PBEsol+U relaxation (32 atoms, 32 k-points, spin-polarised, 5 steps): 11 s on 16 vCPUs (AMD EPYC).", "PBEsol+U single point with band energies, 3 runs (32 atoms, 196 k-points, spin-polarised): from 17 s (bands at 28 k-points) to 19 s (bands at 11 k-points) on 16 vCPUs (AMD EPYC), summing to 54 s.", "PBEsol+U DFPT permittivity and Born charges with their ground state (32 atoms, 32 k-points, 144-point k-mesh for the field's response in a reduced basis, spin-polarised): 8.3 min on 16 vCPUs (AMD EPYC).", "phonopy, phonon spectrum and thermal properties from given force constants (16 atoms): 5 s on 4 vCPUs (AMD EPYC).", "phonopy, phonon density of states from given force constants (16 atoms): 3 s on 4 vCPUs (AMD EPYC).", "phonopy, phonon dispersion from given force constants (16 atoms): 2 s on 4 vCPUs (AMD EPYC).", "Together these used 14 vCPU-hours."]}}